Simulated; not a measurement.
{"formula": "YbSe", "space_group": "Fm-3m", "property": "relaxed structure and ground state", "method": {"name": "r²SCAN-L", "program": "VASP 6.6.1", "in_general": "The crystal is relaxed with density functional theory in VASP, a plane-wave PAW code, using r²SCAN-L, a meta-GGA functional that takes the density's Laplacian in place of the orbitals' kinetic energy, with spin. DFT starts from a learned potential's guess (PET-MAD or PET-OMat) where that lies near the starting structure, and from the starting structure too where the guess goes far. A few collinear magnetic orders are tried wherever a moment survives, and the relaxation keeps the starting symmetry unless such an order lowers it. All this is at 0 K, for perfectly ordered crystals, without zero-point energy, spin–orbit coupling, a Hubbard U or long-range dispersion forces. VASP gives the energies, forces and stresses, and our own optimiser moves the atoms and the cell, with the stress corrected for the finite cutoff. With moments it converges badly in VASP at these settings. In our tests on 16 small magnets a tenth of its runs failed, and only four crystals had a result after four or more hours on 16 CPUs. Four elements that it doesn't take here converged in it to energies that seem too low by over 0.1 eV per atom, and a compound could do the same.", "caveats": ["In our tests this functional took one or more elements, which it isn't run on, to energies that seem too low by over 0.1 eV per atom. A compound could do the same."]}, "caution": "Some of these results are doubtful; see the notes after them.", "structure": {"cell": {"a": 5.838}, "sites": [["Yb", "4a", 0, 0, 0], ["Se", "4b", 0.5, 0.5, 0.5]], "relaxed_in": "r²SCAN-L", "starting_structure": "a measured one from the Crystallography Open Database", "before_relaxation": {"space_group": "Fm-3m", "cell": {"a": 5.867}, "sites": [["Yb", "4a", 0, 0, 0], ["Se", "4b", 0.5, 0.5, 0.5]]}}, "values": {"volume_Å3_per_atom": 24.87, "density_g_per_cm3": 8.41, "formation_energy_eV_per_atom": -2.129, "band_gap_eV": 0.0, "magnetic_order": "none"}, "measured": ["Measured at an unlisted temperature: a = 5.867 Å (Wyckoff, Crystal Structures, volume 1, 1963; COD 9008774). The relaxed volume is 1.5% smaller."], "notes_on_the_results": {"notes": ["Relaxed YbSe: space group Fm-3m, 2 atoms in the primitive cell, 24.87 Å³ per atom, 8.41 g/cm³", "Neighbours: Yb has 6 Se at 2.92 Å [YbSe₆ octahedron]. Se has 6 Yb at 2.92 Å.", "Formation energy: −2.129 eV per atom, from fcc Yb (space group Fm-3m) and trigonal Se (space group P3_121).", "Magnetism: no moments. No lower state came from starting with parallel spins.", "Band gap (r²SCAN-L): none, as the valence and conduction bands overlap, by at least 0.13 eV. The density of states at the Fermi level, averaged over about 0.1 eV, is 0.47 per eV per atom. But r²SCAN-L puts ytterbium's filled 4f states too high, which often closes a gap. The electrons here nearly fill whole bands, so the real crystal may well be a semiconductor."], "on_the_method": {"caveats": ["The density of states at the Fermi level, averaged over about 0.1 eV, is 0.47 per eV per atom. But r²SCAN-L puts ytterbium's filled 4f states too high, which often closes a gap."]}}, "run_times": {"this_calculation": ["VASP, r²SCAN-L single point, 3 runs (2 atoms, light settings): from 26 s (9×9×9 k-mesh) to 1.7 min (5×5×5 k-mesh, spin-polarised) on 4 vCPUs (AMD EPYC), summing to 3.2 min.", "The learned potential PET-OMat, finite-difference Hessian to precondition DFT's relaxation, 2 runs (2 atoms): 7 to 9 s each on 4 vCPUs (AMD EPYC).", "VASP, r²SCAN-L relaxation, 2 runs (2 atoms): 5.1 min (13×13×13 k-mesh, 3 steps) and 12 min (1,024 k-points, 4 steps) on 4 vCPUs (AMD EPYC).", "VASP, r²SCAN-L single point with band energies (2 atoms, 1,024 k-points, bands at 96 k-points): 2.1 min on 4 vCPUs (AMD EPYC).", "Together these used 92 vCPU-minutes."]}}